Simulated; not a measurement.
{"formula": "Sr2MnSnO6", "space_group": "Fm-3m", "property": "effective masses", "method": {"name": "r²SCAN+U without spin–orbit coupling or phonons, as the bare bands' conductivity masses, averaged over each edge's carriers at 300 K", "program": "The DFT code and BoltzTraP2 26.3.1", "known_error": "We have no test on magnets, whose masses depend strongly on the functional and the U."}, "notes": ["The distance to the next band is the least at one k-point, among the states within 0.1 eV of the edge.", "The masses are averaged over magnetic domains.", "The moments are held in their order, which a real crystal may have lost at 300 K. Another order, even of nearly the same energy, can halve or double a heavy mass.", "These masses can depend strongly on the U, and with the same U two codes differed by a quarter in one of our tests. Real carriers in such a crystal may hop as small polarons, which are left out.", "The remaining notes are on the crystal's structure and ground state.", "In our tests on oxides, the gap in r²SCAN with a U missed measured ones by 0.5 eV on average, and was about as often too wide as too narrow.", "r²SCAN+U can choose the wrong magnetic order, or give one to a crystal that really has none."], "caution": "Some of these results are doubtful; see the notes after them.", "values": {"electron_mass_mₑ": 0.49, "electron_density_of_states_mass_mₑ": 0.48, "effective_density_of_conduction_states_at_300_K_per_cm3": 8.2e+18, "distance_to_the_next_conduction_band_of_its_spin_eV": 0.69, "hole_mass_mₑ": 1.8, "hole_density_of_states_mass_mₑ": 3.6, "effective_density_of_valence_states_at_300_K_per_cm3": 1.7e+20, "distance_to_the_next_valence_band_of_its_spin_eV": 0.0}, "structure": {"cell": {"a": 7.855}, "sites": [["Sr", "8c", 0.25, 0.25, 0.25], ["Mn", "4a", 0, 0, 0], ["Sn", "4b", 0.5, 0.5, 0.5], ["O", "24e", 0.2416, 0, 0]], "relaxed_in": "r²SCAN+U (U = 1.7 eV on Mn)", "starting_structure": "a calculated one from the Materials Project"}, "ground_state": {"method": "r²SCAN+U", "program": "dft", "energy_above_hull_meV_per_atom": 41, "magnetic_order": "antiferromagnetic"}, "notes_on_the_results": {"notes": ["The gap of these bands, 1.06 eV, is well under HSE06's, 2.07, but HSE06 can overstate the gaps of such compounds, so either may be the nearer.", "The magnetic cell is twice as large as the crystal's primitive cell. That folds the bands, so the next band can be the same one, brought from another wavevector."]}, "run_times": {"this_property": ["r²SCAN+U single point with band energies, 6 runs (20 atoms, 216 k-points, spin-polarised): from 11 s (bands at 18 k-points) to 70 s (bands at 243 k-points) on 16 vCPUs (AMD EPYC), summing to 3.4 min.", "BoltzTraP2, band interpolation and Boltzmann transport (20 atoms, 10 bands, 433 irreducible k-points): 13 s on 4 vCPUs (AMD EPYC).", "Together these used 56 vCPU-minutes."]}}